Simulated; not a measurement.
{"formula": "K4Zn3PdF12", "space_group": "Im-3m", "property": "effective masses", "method": {"name": "r²SCAN without spin–orbit coupling or phonons, as the bare bands' conductivity masses, averaged over each edge's carriers at 300 K", "program": "The DFT code and BoltzTraP2 26.3.1"}, "notes": ["The distance to the next band is the least at one k-point, among the states within 0.1 eV of the edge.", "The masses are averaged over magnetic domains.", "The moments are held in their order, which a real crystal may have lost at 300 K. Another order, even of nearly the same energy, can halve or double a heavy mass.", "The calculated cell is nearly 8 copies of a smaller one. That folds the bands, so the next band can be the same one, brought from another wavevector.", "The remaining notes are on the crystal's structure and ground state.", "r²SCAN can choose the wrong magnetic order, or give one to a crystal that really has none."], "caution": "Some of these results are doubtful; see the notes after them.", "structure": {"cell": {"a": 8.215}, "sites": [["K", "8c", 0.25, 0.25, 0.25], ["Zn", "6b", 0, 0.5, 0.5], ["Pd", "2a", 0, 0, 0], ["F", "12d", 0.25, 0, 0.5], ["F", "12e", 0.2605, 0, 0]], "relaxed_in": "r²SCAN", "starting_structure": "a calculated one from the Alexandria database"}, "values": {"electron_mass_mₑ": 21, "electron_density_of_states_mass_mₑ": 14, "effective_density_of_conduction_states_at_300_K_per_cm3": 1.4e+21, "distance_to_the_next_conduction_band_of_its_spin_eV": 0.0, "hole_mass_mₑ": 2.7, "hole_density_of_states_mass_mₑ": 3.5, "effective_density_of_valence_states_at_300_K_per_cm3": 1.7e+20, "distance_to_the_next_valence_band_of_its_spin_eV": 0.03}, "ground_state": {"method": "r²SCAN", "program": "dft", "energy_above_hull_meV_per_atom": 13, "magnetic_order": "antiferromagnetic"}, "notes_on_the_results": {"notes": ["The gap of these bands, 2.13 eV, is well under HSE06's, 3.91, so their edges may be other states than the real ones, or have other shapes.", "The remaining notes are on the crystal's structure and ground state.", "The spins lie 7.1 Å or more apart and hardly couple, so they would be paramagnetic at all but the lowest temperatures.", "Without a U, the gap in r²SCAN of a compound with moments on an open d shell can be several times too narrow."], "on_the_method": {"known_error": "We have no test on magnets or on bands as narrow as its electrons', whose masses depend strongly on the functional, and whose real carriers often hop as small polarons."}}, "run_times": {"this_property": ["r²SCAN single point with band energies, 7 runs (40 atoms, 108 k-points, spin-polarised): from 67 s (bands at 24 k-points) to 6.1 min (bands at 250 k-points) on 16 vCPUs, summing to 18 min.", "BoltzTraP2, band interpolation and Boltzmann transport (40 atoms, 8 bands, 390 irreducible k-points): 4 s on 4 vCPUs (Intel Xeon).", "Together these used 4.9 vCPU-hours."]}}